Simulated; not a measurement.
{"formula": "MgCo4Zn8", "space_group": "I4/mmm", "property": "optical response and colour of a metal", "method": {"name": "r²SCAN", "program": "dft", "known_error": "In our tests on 21 metals, its reflectance near 633 nm missed the measured one by 4 percentage points in the median, but by 19 to 28 in copper, TiN and AuAl₂, and in an earlier test by 38 in VN."}, "notes": ["The spectrum is that of independent particles, without local fields or spin–orbit coupling. The free electrons' damping isn't calculated, but taken as 0.1 eV. The transitions between bands are smeared by 0.1 eV, and their lifetimes, which would smooth peaks and dips, are left out.", "A reflectance is a flat surface's at normal incidence, and the colour is that of its mirror reflection in daylight. They and ε are means over polarisations. The film is free-standing and has that mean ε, and the sunlight is AM1.5G. The sphere is far smaller than the wavelength, and a value for a range is a mean over photon energy.", "These are the figures of the magnetic order that is given, and can change much with that order. The plasma energy and colour can be far off if the moments are false.", "The lowest plasmon is taken as the first energy at which ε₁ rises through zero with an ε₂ under 2, or under 5 if that zero is sharp. The strongest peak of energy loss can lie far higher. Over 8 eV ε₁ often grazes zero, so the plasmon can be many eV wide, and another zero could have counted. Its energy hasn't been tested against measurement.", "The remaining notes are on the crystal's structure and ground state.", "r²SCAN puts the magnetic metals Cr, Fe and Co too low in energy beside many of their compounds, so one that has been made can seem unstable, most of all where that element is among its competing phases.", "r²SCAN can give a metal moments that are too large, or that the real one lacks, and can choose the wrong order."], "caution": "The crystal's structure or ground state is in some doubt; see the notes after the results.", "structure": {"cell": {"a": 8.515, "c": 4.893}, "sites": [["Mg", "2a", 0, 0, 0], ["Co", "8f", 0.25, 0.25, 0.25], ["Zn", "8i", 0.3286, 0, 0], ["Zn", "8j", 0.2764, 0.5, 0]], "relaxed_in": "r²SCAN", "starting_structure": "a calculated one from the Alexandria database"}, "values": {"unscreened_plasma_energy_of_free_electrons_eV": 5.14, "least_unscreened_plasma_energy_over_polarisations_eV": 3.95, "polarisation_of_plasmon_and_onset": "across c", "lowest_plasmon_eV": 13.19, "interband_onset_eV": null, "reflectance_percent": {"450 nm": 52, "550 nm": 52, "633 nm": 55, "650 nm": 56}, "permittivity_at_633_nm": {"ε1": -1.1, "ε2": 19}, "interband_ε2": {"0.5 eV": 45, "0.75 eV": 32, "1 eV": 18, "1.25 eV": 18, "1.5 eV": 20, "2 eV": 18, "3 eV": 16, "5 eV": 7.0}, "plasmonic_quality_−ε1/ε2_at_633_nm": 0.05, "colour_CIELAB": {"L*": 77, "a*": 2, "b*": 0, "C*": 2}, "sunlight_absorbed_by_an_opaque_piece_percent": 40, "daylight_through_a_10_nm_film_percent": 25, "width_of_hyperbolic_range_eV": 0.0, "absorption_of_a_small_sphere_in_water_um2_per_um3": {"400 to 700 nm": 15, "700 to 1350 nm": 5.6}, "mean_interband_ε2_from_800_to_2500_nm": 25}, "ground_state": {"method": "r²SCAN", "program": "dft", "energy_above_hull_meV_per_atom": 32, "magnetic_order": "ferromagnetic", "kind_of_order_is_decided_in_this_method": false}, "notes_on_the_results": {"notes": ["The free electrons' plasma energy is 5.14 eV (5.6 across c and 4.0 along c). The plasmon is given for light polarised across c, where the crystal conducts best. With the transitions between bands, the lowest plasmon lies at 13.19 eV, where that polarisation's ε₁ rises through zero and ε₂, with the free electrons' part, is 1.0.", "For light polarised across c, the ε₂ of the transitions between bands is already over 1 at 0.3 eV, the lowest energy that is looked at, so no onset is given. A clear window, in which it stays under 1 just above the plasmon, is looked for only where the plasmon lies under 5 eV.", "At 633 nm, by axis, ε is −3.4 + 16i across c and 3.7 + 26i along c.", "The absorption of a small sphere of it in water has no strong, clear peak between 0.5 and 5 eV, but rises to 74 μm² per μm³ by 5 eV. The sphere's plasmon needs ε₁ near −3.5 and a small ε₂.", "From 0.91 eV to 2.82 eV, ε₁ is negative for one polarisation and positive for another. But to count as hyperbolic it has to be larger in size than ε₂ in both, and no such range is 0.05 eV wide. Within that stretch it comes nearest at 1.20 eV, where ε is −16 + 19i across c and 15 + 19i along c.", "The remaining notes are on the crystal's structure and ground state.", "The magnetic order is undecided, since the lowest states are too close to rank with confidence."]}, "run_times": {"this_property": ["r²SCAN single point with independent-particle optics (13 atoms, 500 k-points, 250-point k-mesh for the optics, 168 bands, k·p interpolation between the k-points, spin-polarised): 99 s on 16 vCPUs (AMD EPYC)."]}}